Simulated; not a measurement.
{"formula": "GdNiO3", "space_group": "Pnma", "property": "a calculation that gave no result", "of": {"calculation": "a core-hole calculation", "settings": {"element": "Ni", "functional": "r2scan+u"}}, "method": {"name": "a core-hole calculation in r²SCAN+U, for the crystal as relaxed in r²SCAN+U (U = 2.4 eV on Ni)", "program": "dft"}, "notes": ["The remaining notes are on the crystal's structure and ground state.", "r²SCAN+U can choose the wrong magnetic order, or give one to a crystal that really has none."], "caution": "The crystal's structure or ground state is in some doubt; see the notes after the results.", "structure": {"cell": {"a": 5.493, "b": 7.51, "c": 5.261}, "sites": [["Gd", "4c", 0.064, 0.25, 0.4844], ["Ni", "4a", 0, 0, 0], ["O", "4c", 0.4779, 0.25, 0.5901], ["O", "8d", 0.2017, 0.5467, 0.7018]], "relaxed_in": "r²SCAN+U (U = 2.4 eV on Ni)", "starting_structure": "a calculated one from the Materials Project"}, "ground_state": {"method": "r²SCAN+U", "program": "dft", "energy_above_hull_meV_per_atom": 0, "magnetic_order": "ferromagnetic", "kind_of_order_is_decided_in_this_method": false}, "notes_on_the_results": {"notes": ["The DFT code gave no binding energy, since with the hole the supercell's moments or occupations changed by more than it allows for a hole.", "The remaining notes are on the crystal's structure and ground state.", "Learned potentials relaxed some other structures of this formula and put them higher, and DFT didn't calculate them, so one may still be lower.", "The magnetic order is undecided, since the lowest states are too close to rank with confidence.", "The crystal comes out as a metal with its U, which suits insulators: a U favours moments, and an order of charges or orbitals that would open a gap can be missed."]}, "run_times": {"this_calculation": ["r²SCAN+U single point (20 atoms, 128 k-points, spin-polarised): 14 s on 16 vCPUs (AMD EPYC).", "r²SCAN+U ΔSCF core-level binding energy from a ground state and a core-hole run, with its final state rejected (40 atoms, 4×4×4 k-mesh, spin-polarised): 4.1 min on 16 vCPUs (AMD EPYC).", "Together these used 69 vCPU-minutes."]}}